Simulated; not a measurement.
{"property": "capture of carriers at a defect's level", "host": "monoclinic HfO₂", "formula": "HfO2", "space_group": "P2_1/c", "defect": "S on a site of O next to an interstitial F", "symbol": "S_O–F_i", "level": "(+1/0)", "lies_on": "site 2 of O's 2 kinds (3 Hf at a mean 2.08 Å in the crystal)", "series": ["Capture at the levels of S_O–F_i in monoclinic HfO₂", "Capture at the (+1/0) level of S_O in monoclinic HfO₂, alone and with a neighbouring defect", "Capture at the (+1/0) level of F_i in monoclinic HfO₂, alone and with a neighbouring defect"], "method": "Every value is calculated by DFT, and not measured, in our plane-wave PAW DFT code. Each is under its method's name: the screened hybrid HSE06; DD-r²SCAN, which is r²SCAN with a share of 1/ε∞ = 0.22 of unscreened exact exchange; the middle-range hybrid HISS; or plain r²SCAN, whose gap is too narrow. The cell has 144 sites, on r²SCAN's lattice, with one mean-value k-point and smooth cutoffs centred on 510 eV (HSE06 and HISS) and 570 eV (DD-r²SCAN and r²SCAN). Each charge's start came from a search of many sites, shapes and spins in r²SCAN and HSE06, on an earlier build. HSE06 relaxed those starts. To find two states that a downhill path joins, one charge's structure is then given the other charge and relaxed. Each method relaxed both states at those spins, and followed each along the line through the minima, with closed shells kept unpolarised. Lower electronic states were searched for at both minima's structures, and not at the other points. The points take a looser SCF tolerance than the default, which moved a test's energy by under 0.2 meV. Where the carrier leaves its orbital on the defect, the difference of the two curves is extended as a straight line. Levels have Kumagai and Oba's correction (Phys. Rev. B 89, 195205), and count from that method's own band edges. The ions beyond the cell are added, as a second vibration that a point charge displaces, to the relaxation energies, Huang–Rhys factors, light, barriers and cross-sections. Cross-sections follow Alkauskas, Yan and Van de Walle (Phys. Rev. B 90, 075202), on each method's anharmonic curves. All take HSE06's electron–phonon coupling with the bands within 26 meV of the edge, uncorrected for the cell's charge, and a point charge's Sommerfeld factor at HSE06's harmonic mean mass. That analysis is by our own code. There is no spin–orbit coupling, dispersion term, vibrational entropy or narrowing of the gap by vibrations.", "lab_check": {"result": "This kind missed most of the marks that were set before it was compared with measurements. Only its levels passed. The figures are HSE06's, mostly for Si, Ge and GaN, and no gate oxide or silicon nitride was checked.", "levels": "Passed in HSE06 and DD-r²SCAN, and missed in the other two. 55 of 57 were found, and missed by 0.13 eV on average (10% of the gap), and by up to 0.67. DD-r²SCAN's missed by 0.13, HISS's by 0.18 and r²SCAN's by 0.28. Differences within a host missed by 0.14 eV, which is 90% of their mean size, though those over 0.2 eV had the right sign in 93% of pairs. The only three in oxides (Ga₂O₃ and ZnO) were all about 0.4 eV too shallow (34 to 71% of their depth). HSE06's gaps of GaN and AlN are 8% too narrow, and the other hybrids' 5 to 16% too wide. Oxides' gaps may be further off.", "relaxation_energies": "Missed. 20 were too large by 0.17 eV on average (53% of the measured mean), as an offset and not a factor, and the other hybrids' were larger still. In GaN about 0.07 eV of that comes from how the measured ones are defined. Changes within a host were good to 28%, and those over 0.1 eV had the right sign in 96% of pairs. Ten phonon energies were 37% too low, largely as they leave out the ions beyond the cell.", "light": "Missed. All 16 energies were too low, by 0.45 eV on average (17%; DD-r²SCAN's missed by 12% and HISS's by 11%) and by up to 1.3 in ZnO, though changes over 0.2 eV within a host all had the right sign. Ten widths in GaN were within 11% on average, but their order was unreliable.", "cross_sections": "Missed badly. 30 of 44 got a value. The 16 that release under three times their relaxation energy were off by a median factor of 10, and by up to 10⁵. The other 14 were off by a median factor of about 6,000, and by up to 10¹⁰ or more, nearly all too low, as were all 7 at attractive centres.", "barriers": "Missed. The cross-sections' own had a value for only 11, which missed by 0.02 eV on average, or as much as their size. Of the 16 classical barriers on the curves, 8 were under 0.1 eV, and the rest were 0.12 to 2.3 eV. So a high barrier or a small cross-section here doesn't show that the real capture is slow."}, "known_error": "A random sample, of 69 levels of 25 defects, was repeated in HSE06 in a cell about twice as large, at one k-point. In gaps over 2 eV the levels moved by 0.3% of the gap on average, the relaxation energies by 1.5% of their mean and the barriers by 5% of theirs. In narrower gaps those were 1.3%, 7% and 27%, the last mostly in a few cases. Cross-sections typically moved under twofold, but at worst by over 10⁵ (in Ge). By the later, fuller set of those repeats, about one in nine distances between the minima, and one in seven Huang–Rhys factors, moved by 10% or more. Searching 26 crossings in all coordinates changed their barriers by about 20% of their mean, and lowered 5 by over 0.1 eV. In a small cell, VASP's HSE06 repeated 172 sums of the two relaxation energies to 0.3% of their mean in the wider gaps, and to 0.5% in the narrower. In one more it ended in another electronic state, and was 55% higher. A barrier that rests on an extended curve is rough. Searching 61 defects again, with three times the random moves, found a lower state at 7 of their 183 stable charges (4%).", "definitions": "Q is the mass-weighted distance along the straight line from the higher charge's minimum (x = 0) to the lower's (x = 1). A charge's relaxation energy is its energy at the other's structure above its own minimum. Its phonon energy is from the cell's curvature along Q about that minimum, and its Huang–Rhys factor counts the phonons in its relaxation. A barrier on the curves is the least classical energy at which the two states meet, with the carrier at its band's edge. Tunnelling or a crossing off the line can make a real activation energy far lower, and a repulsive centre's field adds to it. Marcus's is (released − λ)²/4λ, for the mean relaxation energy λ, where the two are within twofold. A capture is inverted if it releases more than the final charge's relaxation energy. Light's energies are vertical ones, between the level and that band's edge. They're given where they lie in the gap and both charges keep the carrier on the defect, and don't show that it glows. A width is at half height, for a Gaussian. It takes one vibration along the line for all those in the cell, and so is narrower than they would give wherever soft and stiff ones both take part. A cross-section is for direct capture by many phonons alone, into one final structure, and is the coefficient over √(3kT/m), with the density-of-states mass. It leaves out capture through excited or hydrogen-like states, other vibrations, Auger capture and light, so a real one can be far larger. The carrier is taken to be in its band, though many oxides trap holes by themselves. A host's atom between the sites, with an empty site beside it, has sometimes just swung aside by about 1 Å, with its bonds whole. A small v is a vacancy.", "notes_with_values_in_HSE06_unless_they_name_another_method": ["In this host HSE06 traps a hole with no defect, about 0.11 eV from its band's edge. So a defect binds one only by as much as its level is deeper than that.", "Some of these results are doubtful; see the notes after them."], "band_gap_eV": {"HSE06": 5.72, "DD-r²SCAN": 6.58, "HISS": 6.58, "r²SCAN": 4.59}, "level_above_valence_band_eV": {"HSE06": 3.24, "DD-r²SCAN": 3.59, "HISS": 3.83, "r²SCAN": 2.36}, "distance_between_the_minima_u½Å": {"HSE06": 4.4, "DD-r²SCAN": 4.46, "HISS": 4.4, "r²SCAN": 4.51}, "longest_move_of_an_atom_Å": {"HSE06": 0.31, "DD-r²SCAN": 0.32, "HISS": 0.31, "r²SCAN": 0.32}, "part_of_each_relaxation_energy_from_ions_beyond_the_cell_eV": 0.28, "states": [{"charge": 1, "net_spin_μB": 0, "structure_in_HSE06": "One F lies between the sites, with 4 Hf at 2.23 to 2.87 Å, 6 O at 2.45 to 2.76 Å and 1 S at 2.58 Å. One S lies between the sites, with 1 O at 1.72 Å and 4 Hf at 2.47 to 2.81 Å. A 3-fold site of O is empty, 1.06 Å from the F and 1.57 Å from the S. Those two atoms are 2.58 Å apart.", "relaxation_energy_eV": {"HSE06": 2.21, "DD-r²SCAN": 2.3, "HISS": 2.49, "r²SCAN": 1.92}, "phonon_energy_meV": {"HSE06": 38, "DD-r²SCAN": 39, "HISS": 41, "r²SCAN": 35}, "Huang_Rhys_factor": {"HSE06": 54.0, "DD-r²SCAN": 55.0, "HISS": 57.0, "r²SCAN": 50.0}}, {"charge": 0, "net_spin_μB": 1, "structure_in_HSE06": "One F lies between the sites, with 3 Hf at 2.24 to 2.51 Å, 7 O at 2.39 to 2.86 Å and 1 S at 2.54 Å. One S lies between the sites, with 4 O at 2.23 to 2.80 Å, 4 Hf at 2.45 to 2.64 Å and 1 F at 2.54 Å. A 3-fold site of O is empty, 1.30 Å from the F and 1.33 Å from the S. Those two atoms are 2.54 Å apart.", "relaxation_energy_eV": {"HSE06": 2.32, "DD-r²SCAN": 2.4, "HISS": 2.49, "r²SCAN": 2.2}, "phonon_energy_meV": {"HSE06": 28, "DD-r²SCAN": 28, "HISS": 29, "r²SCAN": 27}, "Huang_Rhys_factor": {"HSE06": 75.0, "DD-r²SCAN": 78.0, "HISS": 79.0, "r²SCAN": 75.0}}], "electron_capture": {"reaction": "S_O–F_i(+1) + e⁻ → S_O–F_i(0)", "centre": "attractive", "energy_released_eV": {"HSE06": 2.48, "DD-r²SCAN": 2.99, "HISS": 2.75, "r²SCAN": 2.23}, "barrier_rests_on_an_extended_curve_in": "HSE06, DD-r²SCAN, HISS and r²SCAN", "barrier_on_the_curves_eV": {"HSE06": 0.0, "DD-r²SCAN": 0.07, "HISS": 0.01, "r²SCAN": 0.0}, "Marcus's_barrier_eV": {"HSE06": 0.01, "DD-r²SCAN": 0.04, "HISS": 0.01, "r²SCAN": 0.0}, "emitted_light_eV": {"HSE06": 0.16, "DD-r²SCAN": 0.59, "HISS": 0.26}, "absorbed_light_that_frees_the_carrier_eV": {"HSE06": 4.69, "DD-r²SCAN": 5.29, "HISS": 5.24, "r²SCAN": 4.15}, "doubts_on_the_cross_section": "The coupling along the line is very weak, as it is where symmetry forbids it, so other vibrations, or a band just past the edge, may carry the capture. An attractive centre often captures much faster through its hydrogen-like states.", "direct_multiphonon_cross_section_at_300_K_cm²": {"HSE06": 1.4e-15, "DD-r²SCAN": 2.9e-16, "HISS": 1.2e-15, "r²SCAN": 1.5e-15}, "its_range_among_the_hybrids_in_decades": 0.7, "in_HSE06": {"coupling_eV_per_u½Å": 0.0019, "coupling_taken_at": "S_O–F_i(0)", "Sommerfeld_factor_at_300_K": 10.0, "coefficient_at_300_K_cm³_per_s": 1.3e-08, "cross_section_cm²": {"150 K": 3.2e-15, "450 K": 8.2e-16}, "its_activation_energy_near_300_K_eV": -0.03}}, "hole_capture": {"reaction": "S_O–F_i(0) + h⁺ → S_O–F_i(+1)", "centre": "neutral", "energy_released_eV": {"HSE06": 3.24, "DD-r²SCAN": 3.59, "HISS": 3.83, "r²SCAN": 2.36}, "barrier_on_the_curves_eV": {"r²SCAN": 0.05}, "Marcus's_barrier_eV": {"HSE06": 0.11, "DD-r²SCAN": 0.16, "HISS": 0.18, "r²SCAN": 0.01}, "emitted_light_eV": {"HSE06": 1.03, "DD-r²SCAN": 1.29, "HISS": 1.34, "r²SCAN": 0.44}, "its_width_at_0_K_eV": {"HSE06": 0.56, "DD-r²SCAN": 0.57, "HISS": 0.6}, "absorbed_light_that_frees_the_carrier_eV": {"HSE06": 5.56, "DD-r²SCAN": 5.99, "HISS": 6.32, "r²SCAN": 4.56}, "doubts_on_the_cross_section": "In r²SCAN the curves cross close to the minimum at which the coupling was taken, where a coupling that is linear in the move vanishes, so the cross-section may be off tenfold or more, mostly by being too small.", "direct_multiphonon_cross_section_at_300_K_cm²": {"HSE06": 7.3e-19, "DD-r²SCAN": 4.9e-20, "HISS": 6.4e-20, "r²SCAN": 2.5e-17}, "its_range_among_the_hybrids_in_decades": 1.2, "in_HSE06": {"coupling_eV_per_u½Å": 0.0089, "coupling_taken_at": "S_O–F_i(0)", "Sommerfeld_factor_at_300_K": 1.0, "coefficient_at_300_K_cm³_per_s": 4.8e-12, "cross_section_cm²": {"150 K": 1.7e-19, "450 K": 2.3e-18}, "its_activation_energy_near_300_K_eV": 0.07}}, "agreement_between_methods": {"the_level_lies": {"in the gap's upper half": "HSE06, DD-r²SCAN, HISS and r²SCAN"}, "the_lower_barrier_on_the_curves_is": {"the electron's": "HSE06, DD-r²SCAN and HISS", "neither, within 0.05 eV or both too high": "r²SCAN"}, "the_electron's_capture_is": {"inverted": "HSE06, DD-r²SCAN, HISS and r²SCAN"}, "the_hole's_capture_is": {"inverted": "HSE06, DD-r²SCAN, HISS and r²SCAN"}, "range_of_λ_among_the_hybrids_as_percent_of_its_mean": 10}, "atoms_in_HSE06": {"orbital_that_takes_the_carrier": "By Löwdin's projections at x = 0.5 and one k-point, which can make like atoms differ, it has 44% on S1 (mostly p), 23% on O1 (mostly p) and 8% on O2 (mostly p), and 2% on the half of the atoms that is furthest from the defect.", "bonds_and_near_distances_that_change_most_Å_from_+1_to_0": ["O1–S1 1.718 → 2.233", "Hf5–F1 2.707 → 2.421", "Hf1–F1 2.293 → 2.512", "Hf1–S1 2.805 → 2.603", "O1–Hf7 2.325 → 2.128", "Hf3–F1 2.871 → 3.058"], "columns": "atom | place at x = 0, in Å from the defect's middle | move to x = 1, in Å | moments at x = 0 and 1, in μB | Bader charges likewise", "nearest_atoms": ["F1 | -0.46 -0.70 0.86 | -0.15 -0.05 0.20 | 0.00 0.01 | -0.83 -0.83", "S1 | 0.50 0.94 -0.87 | 0.04 -0.15 0.27 | 0.00 0.46 | -0.10 -0.71", "O1 | 0.47 0.50 -2.54 | 0.03 -0.09 -0.27 | 0.00 0.24 | -1.26 -1.24", "Hf1 | 1.67 -1.34 0.29 | 0.03 -0.04 0.00 | 0.00 0.01 | 2.75 2.71", "Hf2 | -1.35 1.34 0.81 | 0.01 0.02 0.05 | 0.00 0.03 | 2.73 2.70", "Hf3 | -0.95 -1.05 -1.94 | 0.07 0.10 -0.04 | 0.00 0.03 | 2.73 2.72", "O2 | 0.48 2.32 1.01 | -0.09 0.22 0.14 | 0.00 0.10 | -1.32 -1.32", "O3 | -0.60 0.81 2.78 | -0.01 0.05 0.04 | 0.00 0.00 | -1.35 -1.35", "O4 | 0.84 -1.94 -1.54 | 0.01 -0.05 0.01 | 0.00 0.01 | -1.36 -1.36", "Hf4 | 2.28 1.78 -2.37 | -0.14 -0.07 0.01 | 0.00 0.01 | 2.71 2.73", "O5 | -2.32 0.19 -0.88 | 0.01 0.01 -0.01 | 0.00 0.01 | -1.41 -1.41", "O6 | 0.60 -2.95 0.94 | 0.00 0.01 0.01 | 0.00 0.00 | -1.34 -1.34", "O7 | 2.97 0.23 -0.98 | 0.01 -0.02 -0.01 | 0.00 0.00 | -1.38 -1.38", "O8 | 1.07 3.41 -1.75 | -0.07 -0.08 0.06 | 0.00 0.00 | -1.35 -1.36", "Hf5 | -1.62 -0.88 3.30 | 0.02 0.01 -0.04 | 0.00 0.00 | 2.79 2.79", "Hf6 | 1.69 3.88 0.25 | -0.02 0.00 0.02 | 0.00 0.00 | 2.78 2.77", "Hf7 | -0.37 1.32 -4.54 | 0.01 -0.04 -0.01 | 0.00 0.01 | 2.78 2.77"]}, "curves_in_HSE06": {"columns": "x | Q in u½Å | the cell's energy in eV above its own minimum, of S_O–F_i(+1) | of S_O–F_i(0). Brackets mark a point that the curve leaves out, as one charge's electrons are changing their state there or before it, and a dash one that wasn't obtained.", "points": ["-0.70 | -3.06 | 2.657 | –", "-0.55 | -2.40 | 1.447 | –", "-0.39 | -1.70 | 0.638 | –", "-0.23 | -1.01 | 0.204 | (2.625)", "0.00 | 0.00 | 0.000 | (2.033)", "0.25 | 1.10 | 0.178 | 1.169", "0.50 | 2.20 | 0.620 | 0.509", "0.75 | 3.30 | 1.227 | 0.122", "1.00 | 4.40 | 1.928 | 0.000", "1.26 | 5.57 | 2.724 | 0.124", "1.59 | 7.00 | 3.733 | 0.578", "1.93 | 8.52 | (4.850) | 1.386", "2.30 | 10.13 | (6.144) | 2.609"]}, "host_crystal": {"primitive_cell_Å": ["5.1136 0.0000 -0.0068", "0.0000 5.1816 0.0000", "-0.8647 0.0000 5.2237"], "supercell_matrix": [[-1, 2, -1], [1, 2, 1], [2, -1, -1]], "nearest_image_Å": 12.4, "means_over_directions_in_r²SCAN": {"optical_permittivity": 4.55, "static_permittivity": 17.6, "mean_longitudinal_optical_phonon_meV": 83}, "masses_of_one_band_and_valley_in_HSE06": {"electron": {"density_of_states": 1.6, "harmonic_mean": 1.3}, "hole": {"density_of_states": 3.1, "harmonic_mean": 2.7}}}, "notes_on_the_results": {"notes_with_values_in_HSE06_unless_they_name_another_method": ["This S_O–F_i(+1) lies 0.02 eV above the lowest that was found at that charge. The level between the two charges' lowest states is at 3.26 eV from the valence band's edge.", "In S_O–F_i(+1), S has left its site.", "In S_O–F_i(0), S has left its site.", "S_O–F_i(0) is never the lowest charge (a negative U), by at least 0.51 eV: +1 and -1 are equal at 2.75 eV from the valence band's edge.", "When the lowest S_O–F_i(+1) was given an electron, it relaxed to a state 0.10 eV above the lowest S_O–F_i(0).", "In HSE06 the curves leave out one or more points at or between the minima, from where the energy or slope breaks from their trend, so barriers beyond that are less sure.", "In r²SCAN the carrier changes its orbital on the defect between the minima. The curves keep to one orbital, so barriers beyond that change are less sure."]}, "run_times": ["HSE06 relaxation and search for lower electronic states in our DFT code, 4 runs (145 atoms): 32 to 60 s each on one H100.", "HSE06 in our DFT code: both charges' relaxations, the points of both curves, and the searches for lower electronic states (145 atoms): 251 s on one H100.", "HSE06 relaxation of the perfect supercell, and band edges in the primitive cell, in our DFT code (144 atoms): 19 s on one H200.", "HSE06 electron–phonon couplings with the band edges in our DFT code (145 atoms): 170 s on one H100.", "DD-r²SCAN in our DFT code: both charges' relaxations, the points of both curves, and the searches for lower electronic states (145 atoms): 421 s on one H100.", "DD-r²SCAN relaxation of the perfect supercell, and band edges in the primitive cell, in our DFT code (144 atoms): 26 s on one H200.", "HISS in our DFT code: both charges' relaxations, the points of both curves, and the searches for lower electronic states (145 atoms): 335 s on one H100.", "HISS relaxation of the perfect supercell, and band edges in the primitive cell, in our DFT code (144 atoms): 49 s on one H200.", "r²SCAN in our DFT code: both charges' relaxations, the points of both curves, and the searches for lower electronic states (145 atoms): 1,540 s on 32 vCPUs (AMD EPYC 9755).", "r²SCAN relaxation of the perfect supercell, and band edges in the primitive cell, in our DFT code (144 atoms): 21 s on 32 vCPUs (AMD EPYC)."]}